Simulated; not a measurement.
{"formula": "ZrSi", "space_group": "Pnma", "property": "an error bar on a formation energy", "method": {"name": "BEEF-vdW's ensemble, starting from the crystal as relaxed in r²SCAN", "program": "VASP 6.6.1", "settings": {"compare": "elements"}, "run_in": "BEEF-vdW", "as_run": ["Energies in BEEF-vdW, by VASP. Each spread is one standard deviation over its ensemble of functionals, with the structures and densities held.", "The crystal was relaxed again in BEEF-vdW, without spin, as its ground state had no moments, and its volume grew by 0.1%."], "by_quantity": ["formation energy: BEEF-vdW, with its ensemble's spread"], "in_general": "The crystal, its elements and competing phases are relaxed in BEEF-vdW, which has an ensemble of variants (Wellendorff et al., 2012). All variants are GGAs with the same dispersion, so their spread misses shared errors. Of our 124 nonmagnetic compounds, 65% had a measured enthalpy within one spread. BEEF-vdW's formation enthalpies averaged 0.18 eV per atom too shallow for insulators, 0.12 for carbides, nitrides and borides, and about right for intermetallics. VASP gives the energies, their parts, forces and stresses, and ASE makes the ensemble's members from the parts. Our own scripts step the structures to their minima, take differences between phases, and work out the members' spread and shares."}, "notes": ["Energies in BEEF-vdW, by VASP. Each spread is one standard deviation over its ensemble of functionals, with the structures and densities held.", "It wasn't set against any competing phase."], "values": {"formation_energy_in_BEEF-vdW_in_eV_per_atom": -0.929, "spread_of_the_formation_energy_over_BEEF-vdW's_ensemble_in_eV_per_atom": 0.175}, "structure": {"cell": {"a": 7.006, "b": 3.794, "c": 5.317}, "sites": [["Zr", "4c", 0.1755, 0.25, 0.125], ["Si", "4c", 0.0428, 0.25, 0.637]], "relaxed_in": "r²SCAN", "starting_structure": "a calculated one from the Materials Project"}, "notes_on_the_results": {"notes": ["The crystal was relaxed again in BEEF-vdW, without spin, as its ground state had no moments, and its volume grew by 0.1%.", "Formation energy: −0.929 eV per atom, with a spread of 0.175, from hcp Zr (space group P6_3/mmc) and Si (space group Fd-3m)."], "on_the_method": {"uncertainty_of_the_calculation": {"formation energy": "0.18 eV per atom"}}}, "run_times": {"this_calculation": ["VASP, BEEF-vdW single point, 2 runs (8 atoms): 18 s (36 k-points, light settings) and 51 s (320 k-points) on 16 vCPUs (Intel Xeon).", "The learned potential PET-OMat, finite-difference Hessian to precondition DFT's relaxation, 3 runs (8 atoms): 10 to 11 s each on 4 vCPUs (AMD EPYC), summing to 31 s.", "VASP, BEEF-vdW relaxation, 3 runs (8 atoms): from 1.7 min (72 k-points, 3 steps) to 3.4 min (320 k-points, 3 steps) on 16 vCPUs (AMD EPYC), summing to 7.7 min.", "VASP, BEEF-vdW single point with its error ensemble, 3 runs: from 25 s (2 atoms, 8×8×8 k-mesh) to 80 s (8 atoms, 320 k-points) on 16 vCPUs (AMD EPYC), summing to 2.2 min.", "Together these used 3.0 vCPU-hours."]}}